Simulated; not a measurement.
{"formula": "AlTi2VO6", "space_group": "P1", "property": "relaxed structure and formation energy", "method": {"name": "r²SCAN+U (U = 1.4 eV on Ti and 1 eV on V)", "program": "dft", "known_error": "On oxides and halides with a U in our tests, it missed measured formation enthalpies by 0.03 eV per atom and volumes by 1% on average. Its competing phases and elements may have used any of our builds. Put on one zero, their energies agreed within 0.13 meV per atom in nine of ten, but about one magnetic run in fifty ended in another state."}, "notes": ["A learned potential took the relaxation's first steps, and DFT finished it. No distortion of lower symmetry was looked for, except any that an order of spins or orbitals brings, so the crystal may be unstable against one.", "The hull is built from a list of measured and predicted phases of these elements, in the same method. Most of those were relaxed by a learned potential and then loosely by DFT, which in a few left the potential's cell as it was.", "The energies of the metals with a U, and of O₂, F₂ and Cl₂, each have a shift that is fitted to measured formation enthalpies.", "A label such as Ti1 counts that element's sites, in the structure's order.", "The formation energy is relative to fcc Al, Ti's fitted energy, V's fitted energy and O₂'s fitted energy.", "Our list of phases has no other structure of this formula, so none was compared.", "Its gap is called direct or indirect in the zone of the magnetic cell, which is twice as large as the crystal's primitive cell and folds its bands.", "In our tests on oxides, the gap in r²SCAN with a U missed measured ones by 0.5 eV on average, and was about as often too wide as too narrow.", "r²SCAN+U can choose the wrong magnetic order, or give one to a crystal that really has none.", "With a U, an order of the d orbitals can distort a crystal far more than it really does."], "caution": "Some of these results are doubtful; see the notes after them.", "structure": {"cell": {"a": 5.04, "b": 5.042, "c": 5.385, "alpha": 62.12, "beta": 89.85, "gamma": 60.13}, "sites": [["Al", "1a", 0, 0, 0], ["Ti", "1a", 0.3008, 0.4037, 0.8977], ["Ti", "1a", 0.7986, 0.4038, 0.3943], ["V", "1a", 0.4975, 0.0058, 0.4958], ["O", "1a", 0.0743, 0.1934, 0.197], ["O", "1a", 0.1865, 0.2, 0.7135], ["O", "1a", 0.3878, 0.5391, 0.1982], ["O", "1a", 0.6106, 0.4792, 0.7167], ["O", "1a", 0.736, 0.8741, 0.199], ["O", "1a", 0.9079, 0.903, 0.712]], "relaxed_in": "r²SCAN+U (U = 1.4 eV on Ti and 1 eV on V)", "before_relaxation": {"source": "a calculated one from the Alexandria database", "space_group": "R3", "cell": {"a": 5.057, "c": 13.914}, "sites": [["Al", "3a", 0, 0, 0], ["Ti", "3a", 0, 0, 0.2021], ["Ti", "3a", 0, 0, 0.7001], ["V", "3a", 0, 0, 0.5012], ["O", "9b", 0.0025, 0.347, 0.2689], ["O", "9b", 0.0495, 0.6845, 0.7608]]}}, "values": {"formation_energy_eV_per_atom": -3.051, "energy_above_hull_meV_per_atom": 37, "band_gap_eV": 0.9, "gap_is_direct": false, "least_direct_gap_eV": 0.92, "density_g_per_cm3": 4.48, "volume_Å3_per_atom": 10.01, "magnetic_order": "antiferromagnetic", "kind_of_order_is_decided_in_this_method": true, "net_moment_μB_per_formula_unit": 0.0, "dimensions_of_bonding": 3, "is_polar": true, "nearest_neighbours_Å": {"Al–O": 1.88, "Ti–O": 1.94, "V–O": 2.07}, "neighbours": {"Al": "6 O at 1.88 to 1.97 Å [AlO₆ octahedron, angles 80 to 99°]", "Ti1": "6 O at 1.94 to 2.17 Å [TiO₆ octahedron, uneven bonds, angles 80 to 104°]", "Ti2": "6 O at 1.94 to 2.08 Å [TiO₆ octahedron, angles 75 to 101°]", "V": "6 O at 2.07 to 2.15 Å [VO₆ octahedron, angles 84 to 100°]", "O1, O2, O3, O4, O5 and O6": "1 Al at 1.88 to 1.97 Å, 2 Ti at 1.94 to 2.17 Å and 1 V at 2.07 to 2.15 Å"}, "shortest_distances_of_other_pairs_Å": {"Ti–V": 2.72, "Al–Ti": 2.75, "Ti–Ti": 3.67, "Al–V": 3.68}, "lowest_mixture_of_other_formulas": [{"formula": "TiVO3", "space_group": "R-3", "share_of_atoms": 0.5, "formation_energy_eV_per_atom": -2.905, "structure_is_from": "the Materials Project"}, {"formula": "Al2O3", "space_group": "R-3c", "share_of_atoms": 0.25, "formation_energy_eV_per_atom": -3.397, "structure_is_from": "the Materials Project"}, {"formula": "Ti2O3", "space_group": "Immm", "share_of_atoms": 0.25, "formation_energy_eV_per_atom": -3.146, "structure_is_from": "OQMD"}], "energy_above_that_mixture_meV_per_atom": 37}, "notes_on_the_results": {"notes": ["The crystal's structure is within 0.1 Å of space group R3.", "The crystal's relaxation began in space group R3 with 10 atoms in the primitive cell, and didn't keep that symmetry.", "Through its 6 O, Al shares a face with 1 Ti, edges with 3 Ti, and corners with 3 Ti and 6 V. Through its 6 O, Ti1 shares a face with 1 V, edges with 3 Al, and corners with 6 Ti (Ti–O–Ti 127 to 134°) and 3 V. Through its 6 O, Ti2 shares a face with 1 Al, edges with 3 V, and corners with 3 Al and 6 Ti (Ti–O–Ti 127 to 134°). Through its 6 O, V shares a face with 1 Ti, edges with 3 Ti, and corners with 6 Al and 3 Ti.", "Occupations of the d shells' natural orbitals, out of 1 for each spin, with U = 1.4 eV on Ti and 1 eV on V: Ti2, majority 0.28 × 2, 0.20, 0.19, 0.15 and minority 0.29, 0.27, 0.20, 0.16 × 2; Ti1, majority 0.90, 0.24, 0.22, 0.12, 0.11 and minority 0.22, 0.21, 0.11, 0.10, 0.09; V, majority 0.92 × 2, 0.87, 0.17 × 2 and minority 0.15 × 2, 0.08, 0.05 × 2.", "The electrons with a U may settle in several states, and this is the lowest that a search found in this cell. The orbitals with a U have less symmetry than the starting structure, and the atoms were free to follow."]}, "run_times": {"relaxation_and_ground_state": ["The learned potential PET-OMat, first guess at the structure, which DFT may not use (10 atoms): 12 s on 4 vCPUs (AMD EPYC).", "r²SCAN+U single point, 2 runs (10 atoms, 98 k-points, spin-polarised): 21 to 90 s each on 4 vCPUs (AMD EPYC).", "r²SCAN+U search for the lowest filling of the orbitals, 2 runs (spin-polarised, light settings): 23 s (20 atoms, 18 k-points) and 2.8 min (10 atoms, 3×3×3 k-mesh) on 4 vCPUs (AMD EPYC).", "r²SCAN+U single point, 8 runs: from 10 s (10 atoms, 6×6×6 k-mesh, light settings) to 29 s (10 atoms, 98 k-points, spin-polarised) on 4 vCPUs (AMD EPYC), summing to 2.3 min.", "r²SCAN+U single point, 10 runs (spin-polarised): from 11 s (10 atoms, 8×8×8 k-mesh) to 76 s (40 atoms, 64 k-points, light settings) on 16 vCPUs (AMD EPYC), summing to 5.5 min.", "r²SCAN+U relaxation, 3 runs (spin-polarised): from 17 s (10 atoms, 6×6×6 k-mesh, 8 steps) to 51 s (20 atoms, 90 k-points, 9 steps) on 16 vCPUs (AMD EPYC), summing to 91 s.", "r²SCAN+U single point with band energies, 3 runs (20 atoms, 216 k-points, spin-polarised): from 29 s (bands at 15 k-points) to 73 s (bands at 294 k-points) on 16 vCPUs (AMD EPYC), summing to 2.5 min.", "Together these used 3.0 vCPU-hours."]}}